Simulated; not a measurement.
{"title": "On bare bixbyite Y₂O₃(111), one Y atom takes 3 Cl and then 1 PMe₃", "sort": "ligand addition", "process": "A model of a step in thermal atomic layer etching. Materials and reagents are varied systematically, so this pair needn't be a known or workable etch.", "surface": "bare bixbyite Y₂O₃(111). The reacting atom is one of the top Y atoms, chosen for its low coordination. It starts with 5 O as neighbours.", "notation": "Each energy is that of its equation's right side less the left, so it's negative where energy is released. What isn't in square brackets is a gas. PMe₃ is trimethylphosphine.", "series": [{"series": "On oxides, a metal atom takes 3 Cl and then 1 PMe₃", "what_changes": "the surface", "here": "bare bixbyite Y₂O₃(111)"}, {"series": "On the (111) face of a bixbyite oxide, a metal atom takes 3 Cl and then 1 PMe₃", "what_changes": "the compound", "here": "Y₂O₃"}, {"series": "On bare bixbyite Y₂O₃(111), one Y atom takes 3 Cl and then 1 of a neutral base", "what_changes": "the ligand", "here": "PMe₃"}, {"series": "On bare bixbyite Y₂O₃(111), one Y atom takes 3 Cl and then one PMe₃ after another", "what_changes": "their number", "here": 1}], "method": {"slab": "The slab was cut from the bulk crystal, with 3 trilayers, of which the lowest is held. Its back is bare and relaxed. For this record DFT relaxed all but the 40 held atoms of the slab's 120 (Y₄₈O₇₂), in a periodic cell of 14.97 by 14.97 Å at 120° (1.94 nm²) that is 27.5 Å high.", "dft": "Plane-wave PAW DFT in our DFT code, with a cutoff of 570 eV (around which the plane waves fade out), the Γ point alone, Gaussian smearing of 0.02 eV and a dipole correction. Each gas is one molecule in a box, at the same cutoff. Structures were converged on r²SCAN+rVV10's own forces, to 0.03 eV/Å unless a doubt says otherwise, by our optimiser, in which a learned potential only chooses the next point. Each energy is then a single point with a search for lower electronic states, magnetic ones included. The values in HSE06-D3(BJ), rev-vdW-DF2, RPBE and ωB97M-V are such single points on r²SCAN+rVV10's structures, and not those methods' own minima or saddles. RPBE has no dispersion term, so can put a state that dispersion binds, as it does a large adsorbed molecule, far too high.", "search": "Each changed surface was searched with the potential PET-MAD-S 1.6, learned from r²SCAN without spin, with D3(BJ) added, in 480 to 912 relaxations from random starts, short hot dynamics, ligands placed anew, hops of anions and hops of protons. Only forms in which every ligand is whole and bonded to the reacting atom, and no other metal atom has moved by over 1.6 Å, were counted. Those counts include a deeper search, from new starts and with more moves of anions, for the surface with 3 Cl on its Y atom and 3 H on its O atoms, the surface with 3 Cl and 1 PMe₃ on its Y atom and 3 H on its O atoms and the surface without its Y atom and with 3 H in its place. Some of its starts had the Cl and OH where other ligands' searches had put them. The vacancy was also searched without the limit on moves, which gained 0.1 eV at most. Molecules' shapes and spins were searched with the learned potential OrbMol-v2. DFT relaxed the lowest one or few of each, and its own lowest is given. A lower form may exist.", "crystal": "The bulk crystal is Y₂O₃ in the space group Ia-3, relaxed in r²SCAN+rVV10, with a 3×3×3 mesh of k-points."}, "known_errors": ["This sort of step hasn't been checked against measurements on surfaces.", "A search with twice the effort and another seed led DFT to a form of one of the changed surfaces over 0.1 eV lower in 11 of 46 repeated cases (by up to 1.33 eV). Those repeats were made without any deeper search. On halides, slabs with 1.5 to 2.1 times the atoms changed 12 cases' energies by 0.076 eV on average (2.1% of their mean size), and by at most 0.22. VASP, on the same structures and where it found the same total moments, changed 26 cases' energies by 0.035 eV on average (1.3% of their mean size), and by at most 0.18. A finer k-mesh changed 24 cases' energies by 0.007 eV on average (0.2% of their mean size), and by at most 0.08.", "With two or more ligands on the atom, one search alone can miss a far lower form. ", "Molecules and crystals passed our check of the changes between like cases, against measured or tabulated enthalpies, which include the vibrations that these energies lack. r²SCAN+rVV10's mean errors, with their shares of the enthalpies' mean size, were 0.17 eV (5%) for 19 sublimations of halides, 0.10 eV (9%) for 13 gaseous dimers and adducts, 0.31 eV (33%) for 9 gas reactions that each exchange two to four F for Cl (half of it from InF₃ alone) and 0.33 eV (35%) for 4 reactions that form gaseous acetylacetonates. In the first two groups its values mostly lie above the enthalpies. On r²SCAN+rVV10's structures the four shares were 4, 8, 50 and 52% in HSE06-D3(BJ); 11, 10, 39 and 46% in rev-vdW-DF2; 43, 42, 41 and 53% in RPBE; 4, 5, 35 and 24% in ωB97M-V.", "Energies are electronic ones, extrapolated to no smearing, with no zero-point, thermal or entropy terms and no spin–orbit coupling. They hold for this slab and coverage, and the slab's size wasn't varied for this case.", "These are differences between minima. No barrier was calculated, nor any decomposition of the ligands, and each gas is the one written molecule, though some would condense or form larger ones."], "values": [{"quantity": "energy to take up the last ligand", "definition": "[the surface with 3 Cl on its Y atom and 3 H on its O atoms] + PMe₃ → [the surface with 3 Cl and 1 PMe₃ on its Y atom and 3 H on its O atoms]", "eV": {"r²SCAN+rVV10": -0.31, "HSE06-D3(BJ)": -0.42, "rev-vdW-DF2": -0.31, "RPBE": 0.12, "ωB97M-V": -0.44}, "agreement": "The 4 methods with dispersion agree on the sign, and span 0.13 eV, or 42% of r²SCAN+rVV10's value. RPBE, without dispersion, has the opposite sign to r²SCAN+rVV10."}, {"quantity": "energy for the atom to leave with its ligands", "definition": "[the surface with 3 Cl and 1 PMe₃ on its Y atom and 3 H on its O atoms] → [the surface without its Y atom and with 3 H in its place] + YCl₃(PMe₃)", "eV": {"r²SCAN+rVV10": 6.64, "HSE06-D3(BJ)": 6.83, "rev-vdW-DF2": 5.97, "RPBE": 3.68, "ωB97M-V": 7.1}, "agreement": "The 4 methods with dispersion agree on the sign, and span 1.13 eV, or 17% of r²SCAN+rVV10's value. RPBE, without dispersion, has the same sign as r²SCAN+rVV10."}, {"quantity": "energy of the whole removal from this site", "definition": "[the starting surface] + 3 HCl + PMe₃ → [the surface without its Y atom and with 3 H in its place] + YCl₃(PMe₃)", "eV": {"r²SCAN+rVV10": -1.7, "HSE06-D3(BJ)": -1.73, "rev-vdW-DF2": -1.5, "RPBE": -1.79, "ωB97M-V": -1.5}, "agreement": "The 4 methods with dispersion agree on the sign, and span 0.23 eV, or 14% of r²SCAN+rVV10's value. RPBE, without dispersion, has the same sign as r²SCAN+rVV10."}, {"quantity": "energy of the whole removal from the bulk crystal", "definition": "[one Y atom's share of the bulk crystal] + 3 HCl + PMe₃ → YCl₃(PMe₃) + 1.5 H₂O", "eV": {"r²SCAN+rVV10": -0.29, "HSE06-D3(BJ)": -0.33, "rev-vdW-DF2": -0.25, "RPBE": -0.9, "ωB97M-V": -0.13}, "agreement": "The 4 methods with dispersion agree on the sign, and span 0.20 eV, or 69% of r²SCAN+rVV10's value. RPBE, without dispersion, has the same sign as r²SCAN+rVV10."}], "notes": ["In the search for the surface with 3 Cl on its Y atom and 3 H on its O atoms, the learned potential met a form 0.67 eV below its own lowest, in which a ligand was no longer bonded to the reacting atom, and which DFT didn't calculate. That form was passed over, so the state may be metastable.", "With 3 Cl, 3 of the surface's own O have changed site. That state's energy includes this, on which the methods can differ much.", "In the search for the surface with 3 Cl and 1 PMe₃ on its Y atom and 3 H on its O atoms, the learned potential met a form 1.13 eV below its own lowest, in which a ligand was no longer bonded to the reacting atom, and which DFT didn't calculate (DFT met a form 0.16 eV lower in which a ligand was no longer bonded to the reacting atom). That form was passed over, so the state may be metastable.", "With 3 Cl and 1 PMe₃, 1 Cl lies under the surface, and no way there was calculated. So that state's energy isn't that of binding on top.", "With 3 Cl and 1 PMe₃, 2 of the surface's own O have changed site. That state's energy includes this, on which the methods can differ much."], "states": {"about": "All of these are r²SCAN+rVV10's, unless a key names another method. An atom's number is its place in the cell, and a bonded neighbour is any atom within about 1.3 times the sum of the covalent radii. A slab's gap and edges are those of the whole thin slab at its k-points, surface states and underside included, so they aren't the material's own. Where a molecule has no bound empty level, its LUMO is a state of its box. The dipole is the whole cell's, and is positive where its positive end is on top. Numbers differ from state to state. Positions are those of the reacting atom, its ligands and their bonded neighbours, or of the atoms around a vacancy, with the vacuum along +z.", "each": [{"state": "the starting surface", "formula": "Y₄₈O₇₂", "bonded_neighbours_Å": {"Y106": "O115 2.18, O80 2.20, O111 2.24, O109 2.24, O88 2.40"}, "bonds_that_tie_it_to_the_surface_Å": {"Y106": [2.18, 2.2, 2.24, 2.24, 2.4]}, "bader_charges_e": {"Y106": 2.19}, "gap_eV": {"r²SCAN+rVV10": 3.51, "HSE06-D3(BJ)": 4.38}, "band_edges_from_the_vacuum_eV": {"r²SCAN+rVV10": {"highest_filled": -5.7, "lowest_empty": -2.19}, "HSE06-D3(BJ)": {"highest_filled": -6.37, "lowest_empty": -1.99}}, "dipole_e_Å": 0.0, "positions_Å": "O80 9.28 3.36 11.06; O88 9.46 0.75 12.39; Y106 9.36 3.00 13.22; O109 7.29 2.23 13.59; O111 9.39 5.20 13.59; O115 11.37 2.33 13.72"}, {"state": "the surface with 3 Cl on its Y atom and 3 H on its O atoms", "formula": "Y₄₈H₃O₇₂Cl₃", "other_starts_relaxed_by_dft_lie_higher_by_eV": [0.62, 0.99, 1.55, 1.57, 1.78, 1.83], "bonded_neighbours_Å": {"Y106": "O109 2.10, O111 2.15, O88 2.21, Cl125 2.77, Cl121 2.79, Cl126 2.86", "H122": "O80 0.96", "H123": "O115 0.96", "H124": "O120 0.96"}, "bonds_that_tie_it_to_the_surface_Å": {"Y106": [2.1, 2.15, 2.21]}, "ligands'_bonds_to_metal_atoms_Å": ["Cl: Cl121–Y98 2.84, Cl121–Y103 2.80, Cl121–Y106 2.79", "Cl: Cl125–Y99 2.79, Cl125–Y106 2.77, Cl125–Y107 2.94", "Cl: Cl126–Y101 2.78, Cl126–Y104 2.82, Cl126–Y106 2.86"], "rise_from_its_starting_place_Å": -0.03, "bader_charges_e": {"Y106": 2.16, "Cl121": -0.8, "Cl125": -0.8, "Cl126": -0.8, "sum over the ligands": -2.4}, "gap_eV": {"r²SCAN+rVV10": 3.58, "HSE06-D3(BJ)": 4.45}, "dipole_e_Å": 0.04}, {"state": "the surface with 3 Cl and 1 PMe₃ on its Y atom and 3 H on its O atoms", "formula": "Y₄₈PC₃H₁₂O₇₂Cl₃", "other_starts_relaxed_by_dft_lie_higher_by_eV": [0.0], "bonded_neighbours_Å": {"Y106": "O115 2.15, O111 2.20, O88 2.29, Cl138 2.72, Cl122 2.94, Cl137 2.96, P123 3.00", "H121": "O109 0.96", "H136": "O119 0.96", "H139": "O80 0.96"}, "bonds_that_tie_it_to_the_surface_Å": {"Y106": [2.15, 2.2, 2.29]}, "ligands'_bonds_to_metal_atoms_Å": ["Cl: Cl122–Y101 2.95, Cl122–Y104 2.81, Cl122–Y106 2.94", "PMe₃: P123–Y106 3.00", "Cl: Cl137–Y99 2.88, Cl137–Y103 2.93, Cl137–Y106 2.96", "Cl: Cl138–Y53 2.74, Cl138–Y60 2.74, Cl138–Y68 3.11, Cl138–Y106 2.72"], "rise_from_its_starting_place_Å": 0.83, "bader_charges_e": {"Y106": 2.16, "Cl122": -0.81, "P123": 1.61, "Cl137": -0.81, "Cl138": -0.81, "sum over the ligands": -2.39}, "gap_eV": {"r²SCAN+rVV10": 3.57, "HSE06-D3(BJ)": 4.42}, "band_edges_from_the_vacuum_eV": {"r²SCAN+rVV10": {"highest_filled": -5.44, "lowest_empty": -1.87}, "HSE06-D3(BJ)": {"highest_filled": -6.12, "lowest_empty": -1.7}}, "dipole_e_Å": 0.25, "positions_Å": "Y53 11.15 4.28 9.75; Y60 7.34 4.38 9.90; Y68 9.10 1.09 10.26; O80 11.23 8.77 14.34; O88 9.50 0.83 12.39; Y99 7.40 -0.11 13.08; Y101 11.41 6.69 13.12; Y103 11.57 0.06 13.25; Y104 7.51 6.64 13.20; Y106 9.34 2.40 14.05; O109 16.78 5.20 14.36; O111 7.20 2.05 13.66; O115 11.47 2.18 13.96; O119 14.91 2.03 14.26; H121 16.71 5.31 15.31; Cl122 9.41 5.25 14.74; P123 8.07 2.48 16.77; C124 6.73 1.25 16.91; C125 7.19 4.03 17.17; C126 9.02 2.18 18.31; H127 6.05 1.35 16.06; H128 6.18 1.38 17.84; H129 7.16 0.25 16.88; H130 6.58 3.92 18.07; H131 6.54 4.32 16.34; H132 7.90 4.84 17.32; H133 9.78 2.95 18.43; H134 8.37 2.18 19.19; H135 9.52 1.22 18.23; H136 14.68 1.96 15.19; Cl137 9.38 -0.34 15.16; Cl138 9.31 3.82 11.73; H139 11.32 8.81 15.30"}, {"state": "PMe₃", "formula": "PC₃H₉", "bader_charges_e": {"P1": 1.6}}, {"state": "the surface without its Y atom and with 3 H in its place", "formula": "Y₄₇H₃O₇₂", "other_starts_relaxed_by_dft_lie_higher_by_eV": [0.07, 0.17], "bonded_neighbours_Å": {"H120": "O108 0.97", "H121": "O110 0.96", "H122": "O114 0.96", "O80": "Y60 2.18, Y53 2.19, Y68 2.25", "O108": "H120 0.97, Y106 2.28, Y99 2.29", "O88": "Y99 2.20, Y68 2.22, Y103 2.22", "O114": "H122 0.96, Y103 2.25, Y98 2.29", "O110": "H121 0.96, Y104 2.28, Y101 2.30"}, "gap_eV": {"r²SCAN+rVV10": 3.47, "HSE06-D3(BJ)": 4.33}, "dipole_e_Å": 0.17, "positions_Å": "O80 9.27 3.40 10.96; O88 9.50 0.53 12.39; O108 7.21 2.18 13.59; O110 9.44 5.61 14.13; O114 11.70 2.14 14.16; H120 8.04 2.54 13.25; H121 9.41 4.77 14.59; H122 11.26 2.61 14.87"}, {"state": "YCl₃(PMe₃)", "formula": "YPC₃H₉Cl₃", "bonded_neighbours_Å": {"Y1": "Cl2 2.47, Cl4 2.47, Cl3 2.47, P5 2.83"}, "bader_charges_e": {"Y1": 2.08, "Cl2": -0.74, "Cl3": -0.74, "Cl4": -0.74, "P5": 1.63}, "homo_lumo_gap_eV": {"r²SCAN+rVV10": 5.44, "HSE06-D3(BJ)": 6.26}, "positions_Å": "Y1 7.69 9.17 9.89; Cl2 6.40 8.43 7.92; Cl3 8.18 11.57 10.20; Cl4 8.27 7.56 11.67; P5 10.18 8.78 8.59; C6 11.60 9.21 9.64; C7 10.51 7.08 8.06; C8 10.40 9.78 7.09; H9 11.59 8.59 10.53; H10 11.52 10.25 9.94; H11 12.54 9.06 9.10; H12 11.49 7.00 7.58; H13 10.47 6.41 8.92; H14 9.74 6.77 7.35; H15 9.63 9.53 6.37; H16 11.38 9.61 6.65; H17 10.30 10.84 7.34"}, {"state": "HCl", "formula": "HCl", "bonded_neighbours_Å": {"H1": "Cl2 1.28"}, "bader_charges_e": {"H1": 0.29, "Cl2": -0.29}}, {"state": "H₂O", "formula": "H₂O", "bonded_neighbours_Å": {"H1": "O2 0.96"}, "bader_charges_e": {"H1": 0.57, "O2": -1.14}}]}, "run_times": ["r²SCAN+rVV10 relaxation in our DFT code, with the learned potential PET-MAD choosing the steps, 17 runs (120 to 139 atoms): 65 to 846 s each on 16 vCPUs (AMD EPYC, Intel Xeon).", "r²SCAN+rVV10 single point in our DFT code, with a search for lower electronic states, 17 runs (120 to 139 atoms): 119 to 451 s each on 16 vCPUs (AMD EPYC, Intel Xeon).", "search for low forms with the learned potential PET-MAD and D3(BJ), 21 runs (122 to 150 atoms): 953 to 5,268 s each on 16 vCPUs (AMD EPYC, Intel Xeon).", "search for low forms with the learned potential PET-MAD and D3(BJ) (120 atoms): 2,345 s on 32 vCPUs (AMD EPYC).", "rev-vdW-DF2 single point in our DFT code, with a search for lower electronic states, 5 runs (120 to 139 atoms): 70 to 262 s each on 16 vCPUs (AMD EPYC, Intel Xeon).", "RPBE single point in our DFT code, with a search for lower electronic states, 5 runs (120 to 139 atoms): 60 to 143 s each on 16 vCPUs (AMD EPYC, AMD EPYC 9755, Intel Xeon).", "HSE06-D3(BJ) single point in our DFT code, with a search for lower electronic states, 3 runs (120 to 122 atoms): 18 to 21 s each on one H200.", "ωB97M-V single point in our DFT code, with a search for lower electronic states, 2 runs (120 to 122 atoms): 44 to 51 s each on one H200.", "HSE06-D3(BJ) single point in our DFT code, with a search for lower electronic states, 2 runs (126 to 139 atoms): 24 s each on one H100.", "ωB97M-V single point in our DFT code, with a search for lower electronic states, 3 runs (122 to 139 atoms): 58 to 63 s each on one H100.", "search for a molecule's low forms with the learned potential OrbMol-v2, 4 runs (2 to 17 atoms): 8 to 57 s each on 8 vCPUs (AMD EPYC).", "r²SCAN+rVV10 relaxation of a molecule in our DFT code, with the learned potential OrbMol-v2 choosing the steps, 4 runs (2 to 17 atoms): 13 to 56 s each on 16 vCPUs (AMD EPYC).", "r²SCAN+rVV10 single point of a molecule in our DFT code, with a search for lower electronic states, 3 runs (2 to 13 atoms): 32 to 38 s each on 8 vCPUs (AMD EPYC).", "rev-vdW-DF2 single point of a molecule in our DFT code, with a search for lower electronic states, 3 runs (2 to 13 atoms): 18 to 22 s each on 8 vCPUs (AMD EPYC).", "RPBE single point of a molecule in our DFT code, with a search for lower electronic states, 3 runs (2 to 13 atoms): 9 to 13 s each on 8 vCPUs (AMD EPYC).", "HSE06-D3(BJ) single point of a molecule in our DFT code, with a search for lower electronic states, 3 runs (2 to 13 atoms): 17 to 32 s each on 8 vCPUs (AMD EPYC).", "ωB97M-V single point of a molecule in our DFT code, with a search for lower electronic states, 3 runs (2 to 13 atoms): 60 to 83 s each on 8 vCPUs (AMD EPYC).", "r²SCAN+rVV10 single point of a molecule in our DFT code, with a search for lower electronic states (17 atoms): 64 s on 16 vCPUs (AMD EPYC).", "rev-vdW-DF2 single point of a molecule in our DFT code, with a search for lower electronic states (17 atoms): 79 s on 16 vCPUs (Intel Xeon).", "RPBE single point of a molecule in our DFT code, with a search for lower electronic states (17 atoms): 26 s on 16 vCPUs (AMD EPYC).", "HSE06-D3(BJ) single point of a molecule in our DFT code, with a search for lower electronic states (17 atoms): 63 s on 16 vCPUs (Intel Xeon).", "ωB97M-V single point of a molecule in our DFT code, with a search for lower electronic states (17 atoms): 185 s on 16 vCPUs (AMD EPYC).", "r²SCAN+rVV10 single point of the bulk crystal in our DFT code, with a search for lower electronic states (40 atoms): 28 s on 16 vCPUs (AMD EPYC).", "rev-vdW-DF2 single point of the bulk crystal in our DFT code, with a search for lower electronic states (40 atoms): 12 s on 16 vCPUs (AMD EPYC).", "RPBE single point of the bulk crystal in our DFT code, with a search for lower electronic states (40 atoms): 16 s on 16 vCPUs (AMD EPYC).", "HSE06-D3(BJ) single point of the bulk crystal in our DFT code, with a search for lower electronic states (40 atoms): 26 s on one H200.", "ωB97M-V single point of the bulk crystal in our DFT code, with a search for lower electronic states (40 atoms): 66 s on one H200."]}